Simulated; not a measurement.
{"formula": "Mg4PtAg3", "space_group": "P4/mmm", "property": "relaxed structure and formation energy", "method": {"name": "r²SCAN", "program": "our DFT code", "known_error": "On alloys and other crystals with few anions or none in our tests, it missed measured formation enthalpies by 0.05 eV per atom and volumes by 1.5% on average. Its competing phases and elements may have used any of our builds. Put on one zero, their energies agreed within 0.13 meV per atom in nine of ten, but about one magnetic run in fifty ended in another state."}, "notes": ["A learned potential took the relaxation's first steps, and DFT finished it. No distortion of lower symmetry was looked for, except any that an order of spins or orbitals brings, so the crystal may be unstable against one.", "The values with spin–orbit coupling rest on a further run, with no atom moved. All the others leave it out. In our tests on six compounds, our DFT code and VASP differed by 0.01 eV per atom on average in the coupling's effect on the formation energy.", "The hull is built from a list of measured and predicted phases of these elements, in the same method. Most of those were relaxed by a learned potential and then loosely by DFT, which in a few left the potential's cell as it was.", "In our tests the cohesive energies of 22 transition metals missed by 0.4 eV per atom on average, and a compound carries its elements' errors in proportion.", "The states at the Fermi level are averaged over about 0.1 eV.", "A label such as Ag1 counts that element's sites, in the structure's order.", "The formation energy is relative to hcp Mg, fcc Pt and fcc Ag.", "Our list of phases has no other structure of this formula, so none was compared."], "structure": {"cell": {"a": 4.594, "c": 6.562}, "sites": [["Mg", "4i", 0, 0.5, 0.2394], ["Pt", "1a", 0, 0, 0], ["Ag", "1b", 0, 0, 0.5], ["Ag", "1c", 0.5, 0.5, 0], ["Ag", "1d", 0.5, 0.5, 0.5]], "relaxed_in": "r²SCAN", "before_relaxation": {"source": "a calculated one from the Alexandria database", "space_group": "P4/mmm", "cell": {"a": 4.568, "c": 6.824}, "sites": [["Mg", "4i", 0, 0.5, 0.2384], ["Pt", "1a", 0, 0, 0], ["Ag", "1b", 0, 0, 0.5], ["Ag", "1c", 0.5, 0.5, 0], ["Ag", "1d", 0.5, 0.5, 0.5]]}}, "values": {"formation_energy_eV_per_atom": -0.392, "energy_above_hull_meV_per_atom": 5, "cohesive_energy_eV_per_atom": 3.03, "band_gap_eV": 0.0, "states_at_fermi_level_per_eV_per_atom": 0.28, "unenhanced_sommerfeld_coefficient_mJ_per_K2_per_mol_of_atoms": 0.67, "density_g_per_cm3": 7.39, "volume_Å3_per_atom": 17.31, "magnetic_order": "none", "formation_energy_with_spin_orbit_eV_per_atom": -0.381, "band_gap_with_spin_orbit_eV": 0.0, "states_at_fermi_level_with_spin_orbit_per_eV_per_atom": 0.29, "dimensions_of_bonding": 3, "is_polar": false, "nearest_neighbours_Å": {"Mg–Ag": 2.78, "Mg–Pt": 2.78}, "neighbours": {"Mg": "2 Pt at 2.78 Å, 6 Ag (2 at 2.78 and 4 at 2.86 Å) and 5 Mg (1 at 3.14 and 4 at 3.25 Å)", "Pt": "8 Mg at 2.78 Å and 6 Ag (4 at 3.25 and 2 at 3.28 Å)", "Ag1": "8 Mg at 2.86 Å, 4 Ag at 3.25 Å and 2 Pt at 3.28 Å", "Ag2": "8 Mg at 2.78 Å, 4 Pt at 3.25 Å and 2 Ag at 3.28 Å", "Ag3": "8 Mg at 2.86 Å and 6 Ag (4 at 3.25 and 2 at 3.28 Å)"}, "lowest_mixture_of_other_formulas": [{"formula": "MgAg", "space_group": "Pm-3m", "share_of_atoms": 0.5, "formation_energy_eV_per_atom": -0.211, "structure_is_from": "the Materials Project"}, {"formula": "Mg2PtAg", "space_group": "Fm-3m", "share_of_atoms": 0.5, "formation_energy_eV_per_atom": -0.583, "structure_is_from": "the Materials Project"}], "energy_above_that_mixture_meV_per_atom": 5}, "notes_on_the_results": {"notes": ["The relaxed crystal is itself among the listed phases, one from Alexandria.", "No lower state came from starting with parallel spins."]}, "run_times": {"relaxation_and_ground_state": ["The learned potential PET-MAD, first guess at the structure, which DFT may not use (8 atoms): 12 s on 4 vCPUs (AMD EPYC).", "Our DFT code, r²SCAN single point, 5 runs (8 atoms): from 8 s (256 k-points, light settings) to 17 s (256 k-points, spin-polarised, light settings) on 4 vCPUs (AMD EPYC), summing to 60 s.", "Our DFT code, r²SCAN relaxation (8 atoms, 256 k-points, 4 steps): 14 s on 4 vCPUs (AMD EPYC).", "Our DFT code, r²SCAN single point with band energies (8 atoms, 288 k-points, bands at 157 k-points): 15 s on 4 vCPUs (AMD EPYC).", "Our DFT code, r²SCAN single point with density of states (8 atoms, 245 k-points, 1,960-point k-mesh for the density of states): 14 s on 4 vCPUs (AMD EPYC).", "Our DFT code, r²SCAN+SOC single point with density of states (8 atoms, 245 k-points, 1,960-point k-mesh for the density of states): 22 s on 16 vCPUs (AMD EPYC).", "Together these used 14 vCPU-minutes."]}}